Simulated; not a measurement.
{"material": "amorphous Hf₅₇Al₄₃ oxynitride with 23% N", "family": "amorphous high-κ oxides", "design": {"base": "Hf", "second": "Al", "second_percent": 43, "third": null, "third_percent": 0, "fourth": null, "fourth_percent": 0, "nitrogen": 23}, "nominal_atomic_percent": {"Al": 16.53, "Hf": 21.92, "N": 14.16, "O": 47.39}, "method": "One cell of this glass, which learned potentials quenched from the melt and DFT then relaxed. One cell's values scatter about the glass's. Springs kept the hot anions from pairing. So fast a quench leaves more disorder than a real glass has, and the composition may really crystallise or unmix. VASP then calculated the cells in r²SCAN+rVV10 at one k-point, without spin. A cell counts as relaxed if no force is over 0.15 eV/Å. A learned potential proposes how the ions follow a strain or a field, and directions in which it slides are pinned. That can leave one cell's modulus a fifth too high. The moduli are Voigt's averages, an upper bound. Neighbours are counted within 1.32 times the cation's usual distance to its three nearest anions, and their means are over the cations. The mean bond length averages each kind of bond's median. The formation energy is from the elements' crystals and molecules, whose runs had their own cutoff and k-meshes, with no correction. The electrons' responses are plain r²SCAN's. The spectrum is of independent electrons on a finer mesh, with the empty bands raised by HSE06's shift. Tauc's line is fitted where α is 30,000 to 200,000 per cm, and no gap is given where it ends well below the cells' lowest transitions. The index is at 633 nm, from ε∞ in a finite field, with that spectrum's dispersion.", "check_against_measurements": {"summary": "Against measurements on dense films and bulk glasses of oxides and oxynitrides, this method's mean error, and its root-mean-square error in a change, were: density 1% low and 5% (45 cases); Young's modulus 18% low and 21% (29 cases); index 1% high and 3% (34 cases); dielectric constant κ 3% low and 37% (76 cases); Tauc gap 13% low and 23% (31 cases, and 1 with no value). Over amorphous materials of all sorts, they were 1% high and 2% for 50 bond lengths, and 1% high and 13% for 53 coordination numbers. No formation energy or thermal conductivity was compared.", "properties": {"density": {"bar": "met", "least_change_taken_as_resolved": "12%"}, "Young's modulus": {"bar": "missed, with an error in a change of 21% (23% among films), against a bar of 11% and 64% for predicting no change", "least_change_taken_as_resolved": "26%"}, "refractive index": {"bar": "missed, with an error in a change of 4.1% among films, against a bar of 3.5% and 19% for predicting no change", "least_change_taken_as_resolved": "7%"}, "dielectric constant κ": {"bar": "missed, with an error in a change of 37% (45% among films), against a bar of 15% and 90% for predicting no change", "least_change_taken_as_resolved": "57%"}, "Tauc gap": {"bar": "missed, with an error in a change of 23%, against a bar of 9% and 39% for predicting no change", "least_change_taken_as_resolved": "26%"}, "mean bond length": {"bar": "missed, with an error in a change of 2.7% among films, against a bar of 2% and 22% for predicting no change", "least_change_taken_as_resolved": "4%"}, "mean coordination number": {"bar": "missed, with an error in a change of 13% (15% among films), against a bar of 10% and 69% for predicting no change", "least_change_taken_as_resolved": "17%"}}}, "atoms_in_the_cell": {"Al": 16, "Hf": 21, "N": 14, "O": 45}, "density_g_per_cm3": 7.078, "youngs_modulus_gpa": 153.67, "mean_coordination": 5.216, "mean_bond_length_angstrom": 2.016, "formation_energy_ev_per_atom": -2.977, "bulk_modulus_gpa": 130.037, "shear_modulus_gpa": 58.966, "failures": [], "structure_from_the_learned_potential": {"cubic_cell_side_angstrom": 10.632, "positions_angstrom": {"Al": [[1.4, 5.539, 1.726], [2.475, 2.59, 0.266], [9.279, 6.47, 2.865], [4.009, 7.077, 2.055], [2.787, 5.867, 4.681], [4.284, 4.41, 2.231], [8.987, 9.667, 3.356], [8.357, 7.808, 5.548], [0.802, 7.247, 6.504], [7.592, 3.197, 5.279], [1.544, 8.71, 0.645], [6.614, 0.125, 5.639], [4.337, 8.345, 10.076], [2.762, 3.461, 7.316], [2.722, 8.259, 8.064], [4.7, 1.723, 1.865]], "Hf": [[10.304, 3.691, 9.88], [8.026, 1.136, 8.279], [5.236, 3.708, 9.561], [6.37, 8.539, 8.153], [6.819, 10.396, 0.801], [2.995, 0.362, 5.985], [1.536, 1.008, 3.31], [4.579, 2.954, 5.08], [4.285, 9.48, 3.432], [9.958, 3.359, 2.898], [10.252, 3.034, 6.51], [10.129, 0.48, 0.686], [4.342, 5.862, 7.224], [6.113, 6.196, 4.322], [8.125, 5.676, 7.7], [1.238, 8.481, 3.377], [0.932, 10.554, 8.516], [9.776, 0.006, 5.945], [6.953, 6.724, 0.51], [4.794, 0.759, 8.528], [7.073, 3.63, 1.783]], "N": [[3.914, 1.96, 6.953], [2.425, 9.935, 4.27], [8.102, 3.352, 3.504], [3.229, 4.443, 5.812], [4.528, 7.727, 8.244], [2.985, 8.568, 2.022], [5.486, 9.768, 9.906], [8.083, 9.579, 4.995], [5.072, 3.022, 3.04], [1.376, 7.038, 4.787], [8.709, 1.602, 6.174], [6.566, 10.454, 7.457], [3.013, 5.613, 2.731], [8.739, 4.344, 6.324]], "O": [[0.876, 10.026, 1.802], [1.302, 4.105, 0.566], [3.949, 3.811, 0.619], [2.594, 8.49, 9.86], [8.339, 0.4, 10.164], [5.835, 5.409, 2.431], [3.757, 1.927, 9.764], [9.629, 10.358, 7.935], [2.262, 6.65, 7.423], [6.107, 4.44, 5.268], [6.313, 2.189, 8.748], [7.212, 8.524, 1.311], [8.314, 5.802, 1.599], [8.083, 6.654, 4.22], [10.62, 5.258, 2.838], [0.232, 1.822, 2.002], [4.91, 10.211, 5.267], [6.115, 5.062, 8.048], [6.35, 1.86, 5.327], [5.296, 0.08, 2.263], [0.292, 9.59, 10.155], [0.999, 0.891, 6.615], [0.931, 7.161, 1.278], [1.135, 8.846, 7.326], [9.416, 5.246, 9.143], [1.081, 3.557, 7.838], [10.531, 10.35, 4.075], [6.552, 4.687, 0.032], [3.09, 10.184, 7.945], [9.617, 7.189, 6.634], [0.942, 1.613, 10.048], [6.96, 7.265, 6.522], [5.244, 7.744, 3.214], [3.647, 4.438, 8.536], [4.378, 6.66, 5.308], [9.073, 3.224, 0.822], [9.454, 2.53, 8.512], [2.96, 1.809, 4.477], [9.779, 8.133, 3.039], [4.845, 7.013, 0.484], [8.584, 0.086, 2.041], [0.319, 2.622, 4.516], [2.889, 1.578, 1.723], [7.481, 7.294, 9.277], [6.218, 1.962, 0.86]]}}, "structure_relaxed_by_dft": {"cubic_cell_side_angstrom": 10.614, "positions_angstrom": {"Al": [[1.393, 5.54, 1.726], [2.472, 2.589, 0.259], [9.262, 6.452, 2.871], [4.02, 7.066, 2.064], [2.772, 5.858, 4.681], [4.271, 4.407, 2.229], [8.956, 9.647, 3.343], [8.338, 7.788, 5.538], [0.794, 7.24, 6.509], [7.586, 3.182, 5.266], [1.527, 8.697, 0.637], [6.594, 0.108, 5.626], [4.332, 8.33, 10.066], [2.756, 3.438, 7.305], [2.715, 8.247, 8.055], [4.686, 1.732, 1.829]], "Hf": [[10.297, 3.697, 9.857], [8.024, 1.143, 8.256], [5.242, 3.697, 9.552], [6.366, 8.525, 8.146], [6.815, 10.391, 0.801], [2.996, 0.341, 5.97], [1.525, 1.021, 3.304], [4.578, 2.943, 5.068], [4.267, 9.48, 3.408], [9.948, 3.356, 2.862], [10.242, 3.024, 6.5], [10.105, 0.479, 0.677], [4.323, 5.849, 7.226], [6.103, 6.202, 4.34], [8.107, 5.679, 7.691], [1.216, 8.467, 3.364], [0.937, 10.553, 8.51], [9.768, 10.6, 5.938], [6.949, 6.718, 0.518], [4.803, 0.757, 8.514], [7.047, 3.637, 1.798]], "N": [[3.904, 1.947, 6.942], [2.405, 9.929, 4.253], [8.103, 3.325, 3.494], [3.208, 4.431, 5.803], [4.52, 7.719, 8.233], [2.98, 8.551, 2.015], [5.494, 9.742, 9.877], [8.051, 9.555, 4.982], [5.085, 3.019, 3.019], [1.355, 7.027, 4.784], [8.709, 1.592, 6.144], [6.565, 10.434, 7.441], [3.002, 5.61, 2.736], [8.716, 4.326, 6.324]], "O": [[0.867, 10.012, 1.788], [1.303, 4.095, 0.578], [3.937, 3.812, 0.618], [2.59, 8.484, 9.847], [8.318, 0.407, 10.138], [5.813, 5.413, 2.45], [3.765, 1.909, 9.762], [9.618, 10.338, 7.926], [2.249, 6.636, 7.427], [6.093, 4.433, 5.258], [6.315, 2.192, 8.708], [7.199, 8.519, 1.335], [8.291, 5.774, 1.614], [8.084, 6.614, 4.228], [10.605, 5.256, 2.841], [0.234, 1.813, 1.979], [4.893, 10.17, 5.262], [6.104, 5.057, 8.049], [6.335, 1.847, 5.326], [5.285, 0.094, 2.235], [0.283, 9.572, 10.126], [0.991, 0.897, 6.597], [0.912, 7.152, 1.272], [1.14, 8.845, 7.295], [9.404, 5.244, 9.126], [1.083, 3.549, 7.841], [10.51, 10.309, 4.059], [6.54, 4.693, 0.042], [3.088, 10.171, 7.937], [9.589, 7.192, 6.645], [0.955, 1.605, 10.018], [6.929, 7.243, 6.5], [5.233, 7.745, 3.234], [3.644, 4.408, 8.52], [4.356, 6.643, 5.315], [9.062, 3.218, 0.815], [9.465, 2.516, 8.5], [2.984, 1.79, 4.455], [9.745, 8.119, 3.022], [4.847, 7.002, 0.49], [8.569, 0.1, 2.036], [0.328, 2.61, 4.485], [2.879, 1.581, 1.719], [7.479, 7.28, 9.268], [6.197, 1.974, 0.82]]}}, "run_times": ["melt and quench on the learned potential PET-MAD-S 1.6 (with VASP's single points, to correct its pressure), 6 runs (96 to 104 atoms): 4,030 to 7,726 s each on 4 vCPUs (AMD EPYC, Intel Xeon).", "r²SCAN+rVV10 relaxation in VASP, 6 runs (96 to 104 atoms): 230 to 522 s each on 16 vCPUs (AMD EPYC, Intel Xeon).", "r²SCAN response to a field in VASP, 4 runs (96 to 104 atoms): 817 to 2,338 s each on 16 vCPUs (AMD EPYC, Intel Xeon).", "r²SCAN+rVV10 force constants in VASP, 4 runs (96 to 104 atoms): 442 to 661 s each on 16 vCPUs (AMD EPYC, Intel Xeon).", "r²SCAN+rVV10 elastic constants in VASP, 6 runs (96 to 104 atoms): 572 to 2,101 s each on 16 vCPUs (AMD EPYC, Intel Xeon).", "HSE06 levels in VASP, 4 runs (96 to 104 atoms): 149 to 360 s each on 16 vCPUs (AMD EPYC).", "r²SCAN optical spectrum in VASP, 4 runs (96 to 104 atoms): 556 to 817 s each on 16 vCPUs (AMD EPYC, Intel Xeon)."]}